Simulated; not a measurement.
{"formula": "BaIrO3", "space_group": "C2/c", "property": "vacancy", "of": {"defect": "Ir vacancy", "site": ["Ir", "8f", 0.0102, 0.335, 0.1546], "charge": 0}, "method": {"name": "r²SCAN supercell, relaxed in a fixed cell", "program": "dft", "known_error": "In 25 pure metals the vacancy's energy was 0.3 eV from the measured one on average and up to 1.1 eV off; no alloy or metallic compound was checked, and of magnetic compounds only two oxides, whose O vacancies were 0.3 and 0.9 eV too high."}, "notes": ["It is in a ferromagnetic supercell of 90 atoms that repeats every 9.9 Å.", "In the compound the chemical potential of Ir is at most its element's, and wherever it is lower, the vacancy costs less by as much.", "An element's sites are numbered in the order in which the structure lists them.", "The values leave out spin–orbit coupling.", "The remaining notes are on the crystal's structure and ground state.", "The measured crystal that matches it was made under high pressure, and may be only metastable at normal pressure.", "A real form can lie above another if it is made at high pressure or temperature. DFT can also misrank two forms, as r²SCAN puts rutile above anatase, and hcp Co above bcc.", "Without a U, r²SCAN can turn an insulating oxide or halide with moments into a metal.", "The magnetic orders were compared without spin–orbit coupling, which is strong on Ir, and can change which is lowest.", "r²SCAN can give a metal moments that are too large, or that the real one lacks, and can choose the wrong order."], "caution": "The crystal's structure or ground state is in some doubt; see the notes after the results.", "structure": {"cell": {"a": 5.76, "b": 9.903, "c": 14.415, "beta": 91.91}, "sites": [["Ba", "4e", 0, 0.0039, 0.25], ["Ba", "8f", 0.0099, 0.3335, 0.5937], ["Ir", "4a", 0, 0, 0], ["Ir", "8f", 0.0102, 0.335, 0.1546], ["O", "4e", 0, 0.4858, 0.25], ["O", "8f", 0.0465, 0.1551, 0.0872], ["O", "8f", 0.2021, 0.0888, 0.9076], ["O", "8f", 0.2197, 0.4098, 0.4428], ["O", "8f", 0.2765, 0.2367, 0.7425]], "relaxed_in": "r²SCAN", "starting_structure": "a measured one from the Crystallography Open Database"}, "values": {"formation_energy_with_its_atom_put_in_its_element_eV": 0.1, "the_same_with_no_atom_moved_eV": 3.38, "element_as": "fcc Ir (space group Fm-3m)", "change_of_net_moment_muB": 3.1}, "ground_state": {"method": "r²SCAN", "program": "dft", "energy_above_hull_meV_per_atom": 36, "magnetic_order": "ferromagnetic"}, "notes_on_the_results": {"notes": ["Of the sites that DFT relaxed, the cheapest is Ir2.", "Relaxing moves the nearest atoms: 6 O by 0.11 to 0.29 Å outwards.", "A learned potential (PET-OMat) gave DFT its first guesses, and found no other low minimum by pushing the atoms around this vacancy. From the undistorted crystal, DFT reached the same energy. Also relaxed: Ir1, 0.30 eV higher (its largest move is O's 0.35 Å). That comparison is only on the relaxation's coarser k-points.", "The remaining notes are on the crystal's structure and ground state.", "The crystal lies 36 meV per atom above another structure of this formula, one from our own calculations in space group Pnma.", "Spin–orbit coupling takes the ground state's density of states at the Fermi level from 0.40 to 0.48 per eV per atom.", "Spin–orbit coupling takes the ground state's largest spin moment from 0.64 to 0.29 μB."]}, "run_times": {"this_property": ["The learned potential PET-OMat, relaxations of a supercell with a vacancy (89 atoms, 2 defect positions): 3.0 min on 16 vCPUs (Intel Xeon).", "r²SCAN relaxation in a fixed cell, 5 runs (18 k-points, spin-polarised): from 2.6 min (89 atoms, 7 steps) to 6.5 min (89 atoms, 6 steps) on 16 vCPUs (AMD EPYC), summing to 23 min.", "r²SCAN single point, 4 runs (spin-polarised): from 23 s (30 atoms, 54 k-points) to 5.5 min (30 atoms, 360 k-points) on 16 vCPUs (AMD EPYC), summing to 9.9 min.", "r²SCAN single point, 2 runs (120 k-points, spin-polarised): 11 min (90 atoms) and 12 min (89 atoms) on 32 vCPUs (AMD EPYC).", "Together these used 22 vCPU-hours.", "Its runs, timed or not, include those on the perfect crystal, but not any shared ones behind its element's energy."]}}